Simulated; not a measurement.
{"formula": "ZrO2", "space_group": "I4_1/amd", "property": "relaxed structure and formation energy", "method": {"name": "r²SCAN", "program": "dft", "known_error": "On oxides and halides in our tests, it missed measured formation enthalpies by 0.07 eV per atom and volumes by 1% on average. Its competing phases and elements may have used any of our builds. Put on one zero, their energies agreed within 0.13 meV per atom in nine of ten, but about one magnetic run in fifty ended in another state."}, "notes": ["A learned potential took the relaxation's first steps, and DFT finished it. No distortion of lower symmetry was looked for, except any that an order of spins or orbitals brings, so the crystal may be unstable against one.", "The hull is built from a list of measured and predicted phases of these elements, in the same method. Most of those were relaxed by a learned potential and then loosely by DFT, which in a few left the potential's cell as it was.", "In our tests the cohesive energies of 22 transition metals missed by 0.4 eV per atom on average, and a compound carries its elements' errors in proportion.", "The formation energy is relative to ω-Zr (lower in r²SCAN than its usual form) and O₂ molecules.", "The relaxed crystal is itself among the listed phases, one from the Materials Project.", "The gap in r²SCAN is typically 20 to 30% too narrow, by our tests."], "caution": "Some of these results are doubtful; see the notes after them.", "structure": {"origin_choice": 2, "cell": {"a": 4.014, "c": 10.695}, "sites": [["Zr", "4a", 0, 0.75, 0.125], ["O", "8e", 0, 0.25, 0.0764]], "relaxed_in": "r²SCAN", "before_relaxation": {"source": "a calculated one from the Alexandria database", "space_group": "I4_1/amd", "origin_choice": 2, "cell": {"a": 4.056, "c": 10.853}, "sites": [["Zr", "4a", 0, 0.75, 0.125], ["O", "8e", 0, 0.25, 0.0759]]}}, "values": {"formation_energy_eV_per_atom": -3.694, "energy_above_hull_meV_per_atom": 48, "cohesive_energy_eV_per_atom": 7.48, "band_gap_eV": 4.49, "gap_is_direct": false, "least_direct_gap_eV": 4.71, "density_g_per_cm3": 4.75, "volume_Å3_per_atom": 14.36, "magnetic_order": "none", "dimensions_of_bonding": 3, "is_polar": false, "nearest_neighbours_Å": {"Zr–O": 2.07}, "neighbours": {"Zr": "6 O (4 at 2.07 and 2 at 2.15 Å)", "O": "3 Zr (2 at 2.07 and 1 at 2.15 Å)"}, "shortest_distances_of_other_pairs_Å": {"Zr–Zr": 3.34}, "lowest_mixture_of_other_formulas": [{"formula": "Zr7O13", "space_group": "P-1", "share_of_atoms": 0.952, "formation_energy_eV_per_atom": -3.545, "structure_is_by_analogy": true}, {"formula": "O2", "space_group": "C2/m", "share_of_atoms": 0.048, "formation_energy_eV_per_atom": -0.028, "structure_is_from": "the Materials Project"}], "energy_above_that_mixture_meV_per_atom": -316}, "measured": ["Measured on ZrO2 (P21/c): band gap 5.5 eV.", "Measured on ZrO2 (phase not stated): band gap 5.8 eV (gate oxide).", "Measured on ZrO2 (phase not stated): band gap 5.68 eV.", "Measured on ZrO2 (monoclinic, P21/c): cohesive energy 7.63 eV per atom (atomization enthalpy at 298 K, thermochemical cycle).", "Measured on ZrO2 (phase not stated): cohesive energy 7.7 eV per atom (heat of atomization, solid oxide).", "Measured on ZrO2 (phase not stated): cohesive energy 7.573 eV per atom (heats of formation).", "Measured on ZrO2 (monoclinic, P21/c): density 5.7 g/cm³ (given as specific gravity).", "Measured on ZrO2 (phase not stated): density 5850 kg/m³.", "Measured on ZrO2 (baddeleyite, P21/c): density 5.82 g/cm³ (measured specific gravity, natural mineral).", "Measured on ZrO2 (phase not stated): formation enthalpy -1098.2 kJ/mol, or -3.794 eV/atom.", "Measured on ZrO2 (phase not stated): formation enthalpy -1090 kJ/mol (298 K).", "Measured on ZrO2 (monoclinic, P21/c): formation enthalpy -1100.6 kJ/mol (298 K).", "Measured on ZrO2 (monoclinic, P21/c): smallest direct gap 5.3 eV (electron energy loss spectroscopy).", "Measured on ZrO2 (P21/c): volume 11.72 Å³/atom (diffraction).", "Measured on ZrO2 (P21/c): volume 11.74 Å³/atom (diffraction).", "Measured on ZrO2 (P21/c): volume 11.88 Å³/atom (diffraction)."], "notes_on_the_results": {"notes": ["Through its 6 O, Zr shares edges with 4 Zr, and corners with 4 Zr (Zr–O–Zr 151°).", "The crystal lies 48 meV per atom above another structure of this formula, a measured one (COD 2300296) in space group P2_1/c. That structure has a formation energy of −3.742 eV per atom and 11.8 Å³ per atom, and is listed with 12 atoms in its primitive cell. On its own mesh of k-points, that structure's gap is 4.2 eV in r²SCAN.", "No moments survive from a start with parallel spins.", "The band gap is indirect, from the zone-boundary point k = (0, 0, 1) to Γ. The least direct gap lies at a point near k = (0, 0, 0.41). Here k is in the reciprocal axes of the conventional cell."]}, "run_times": {"relaxation_and_ground_state": ["The learned potential PET-MAD, first guess at the structure, which DFT may not use (6 atoms): 11 s on 4 vCPUs (Intel Xeon).", "r²SCAN single point, 2 runs (6 atoms): 5 s (128 k-points, spin-polarised) and 8 s (512 k-points) on 4 vCPUs (Intel Xeon).", "r²SCAN relaxation (6 atoms, 128 k-points, 5 steps): 8 s on 4 vCPUs (Intel Xeon).", "r²SCAN single point with band energies, 3 runs (6 atoms, 128 k-points): from 4 s (bands at 20 k-points) to 6 s (bands at 65 k-points) on 4 vCPUs (Intel Xeon), summing to 14 s.", "Together these used 3.1 vCPU-minutes."]}}